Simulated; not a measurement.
{"title": "Electromigration barriers: the Rh adatom on RhSi(010)", "crystal": {"formula": "RhSi", "structure": "MnP type", "space group": "Pnma (62)", "r²SCAN conventional cell's edges in Å, and its angles": [5.544, 3.09, 6.379, 90.0, 90.0, 90.0]}, "face": "An ideal cut, bare and relaxed, with no search for a reconstruction or segregation. It has Rh and Si outermost.", "method": "Plane-wave PAW DFT, in a periodic slab of 96 atoms, 7.6 Å thick, with its lowest layers held, about 15 Å of vacuum and a dipole correction, at the perfect crystal's lattice at 0 K, with no spin–orbit coupling or zero-point energy. The learned potential PET-MAD proposed the starting structures, and gives none of the values. Structures and vibrations are r²SCAN's, without spin, with 0.25 eV of Gaussian smearing and k-points about 0.25 Å⁻¹ apart. Energies are single points on an interpolated mesh that is twice as fine, extrapolated from 0.15 eV of smearing to none, each with a search for lower electronic and magnetic states at 0.25 Å⁻¹. PBEsol and RPBE take those structures, scaled to their own volumes of the crystal. The smooth cutoff's middle is 450 eV in r²SCAN and 360 eV in the others. The vibrations of the saddle of hop 1 were run separately, in 8 minutes on an H100, and aren't among its listed runs.", "lab_check": "This method missed its lab check. The main method differed from 11 measured barriers of a metal's own adatom, on faces of Al, Cu, Ir, Rh and W, by 22% on average (9 too high), and gave no value for 1 more. Our limit for passing is 20%. Vacancies, formation energies and compounds' faces are unchecked.", "our_tests": "In r²SCAN, on pure metals, larger slabs moved 47 defects' easiest barriers on average by 5% of their mean size (0.29 eV at most, and 8 by over 10%), their formation energies by 10% (0.22 eV, and 22), and 39 activation energies by 4% (0.28 eV, and 7). Denser k-points moved barriers and activation energies by under 1% on average, and δD's prefactor by up to twofold. Compounds' faces weren't tested so. A search can miss a lower form or route. ", "about": "As this defect travels it carries 1 Rh atom with it. A migration barrier is the highest saddle of the lowest route found on which the defect advances without end, over the lowest form that has the same atoms, which needn't lie on that route. How much it carries depends on its number too, so the activation energy adds its formation energy, with atoms taken from or given to the bulk. That is an effective energy at 300 °C, with the chemical potentials that the bulk's single defects set at the exact composition. δD is its number per area in equilibrium, with its vibrations' entropy, times its diffusion coefficient and an atom's volume, on a terrace with no steps or thermal expansion. Neither δD nor the activation energy is given where it forms for under 0.15 eV in this slab, since a face with so cheap a defect wouldn't stay as it was cut. Rates are from classical harmonic transition-state theory, with the forms in equilibrium with each other, and are poor for barriers under about 0.15 eV. All methods use r²SCAN's vibrations of all the free atoms, in which any mode under 0.7 THz counts as that, but for a saddle's unstable one. Diffusion is that of a walk on the listed hops. A hop with no prefactor of its own takes that of r²SCAN's limiting one, and a form with no vibrations of its own takes the entropy of r²SCAN's lowest. The walk's count of parallel paths can be threefold off. The temperatures stand for a working chip, an accelerated test and the hottest step in making its wiring, at zero pressure. The current's force isn't calculated here. Lengths are in Å, volumes in Å³, charges in e and moments in μB. Bader charges are rough, and are left out where the program found their basins unstable.", "search": {"about": "The potential tried the extra atom's hops, alone and in exchange with a neighbour. The defect could have at most two further misplaced atoms or empty sites, within about 5 Å, and no deeper than 1.6 Å. That width left out its displaced neighbours. A second search, from another seed, went on from the first. It sought no saddle over 7 eV. r²SCAN screened the likely hops by single points, and refined the lowest routes by climbing-image elastic bands.", "on the potential": {"forms": 10, "elastic bands": 160}, "in r²SCAN": {"single points": 21, "relaxations": 3, "elastic bands": 4}}, "supercell": [[11.0889, 6.3786, 0.0], [0.0, 12.7571, 0.0], [0.0, 0.0, 23.0]], "top layers of the clean face, in r²SCAN": {"Si": {"mean Bader charge": 0.9}, "Rh": {"mean Bader charge": -0.89}}, "forms, with energies over each method's lowest": [{"form": 1, "energy, eV": {"r²SCAN": 0.0, "PBEsol": 0.0, "RPBE": 0.0}, "in r²SCAN": {"parts": [{"part": "Rh adatom", "height over the top": 0.71, "straight beneath": "no atom", "neighbours": {"Si": "1 at 2.26, 1 at 2.31, 1 at 2.43", "Rh": "1 at 2.73, 1 at 2.75, 1 at 2.89"}, "Bader charge": -0.75}], "structure": {"elements, in order": "Si16Rh16Si32Rh33", "positions": [[3.7912, 13.1199, 6.5], [1.019, 2.8265, 6.5], [1.7532, 6.0158, 8.0449], [4.5255, 3.552, 8.0449], [3.7912, 6.7414, 6.5], [1.019, 9.2051, 6.5], [1.7532, 12.3944, 8.0449], [4.5255, 9.9306, 8.0449], [9.3357, 6.7414, 6.5], [6.5634, 9.2051, 6.5], [7.2977, 12.3944, 8.0449], [10.0699, 9.9306, 8.0449], [9.3357, 13.1199, 6.5], [6.5634, 15.5836, 6.5], [7.2977, 6.0158, 8.0449], [10.0699, 16.3092, 8.0449], [2.7837, 4.4812, 6.5], [0.0115, 5.0866, 6.5], [2.7607, 1.8973, 8.0449], [11.0774, 7.6705, 8.0449], [2.7837, 10.8598, 6.5], [0.0115, 11.4652, 6.5], [2.7607, 8.2759, 8.0449], [11.0774, 14.0491, 8.0449], [8.3282, 10.8598, 6.5], [5.5559, 11.4652, 6.5], [8.3052, 8.2759, 8.0449], [5.5329, 7.6705, 8.0449], [8.3282, 17.2384, 6.5], [5.5559, 5.0866, 6.5], [8.3052, 14.6545, 8.0449], [5.5329, 14.0491, 8.0449], [3.799, 13.0981, 9.6], [1.0183, 2.8356, 9.6014], [1.727, 6.0225, 11.1384], [4.5345, 3.5224, 11.1182], [3.7992, 13.1429, 12.7304], [1.0344, 2.8252, 12.6913], [1.6389, 6.0732, 14.2651], [4.5235, 3.4822, 14.2988], [3.7987, 6.7374, 9.6021], [1.0227, 9.2158, 9.6066], [1.7576, 12.3686, 11.1426], [4.5196, 9.9542, 11.1439], [3.8108, 6.7361, 12.6903], [1.045, 9.2008, 12.756], [1.7163, 12.5575, 14.1313], [4.4903, 9.7762, 14.1126], [9.3443, 6.7326, 9.6027], [6.5671, 9.2195, 9.6059], [7.2914, 12.3833, 11.1425], [10.0569, 9.9413, 11.1406], [9.3523, 6.7361, 12.7189], [6.5631, 9.2005, 12.72], [7.2389, 12.5477, 14.1245], [10.0282, 9.8099, 14.1143], [9.3378, 13.1158, 9.6108], [6.5794, 15.588, 9.5998], [7.3073, 6.0093, 11.1281], [10.0759, 16.3257, 11.1461], [9.3369, 13.1271, 12.7217], [6.5665, 15.6017, 12.732], [7.2705, 6.1227, 14.1471], [10.0407, 16.1851, 14.1375], [2.7895, 4.4846, 9.5971], [0.0157, 5.0911, 9.5911], [2.7522, 1.8824, 11.0907], [11.0698, 7.6529, 11.1125], [2.8194, 4.4387, 12.5637], [0.0155, 5.0757, 12.7555], [2.6888, 1.9211, 14.0855], [11.0051, 7.711, 14.0729], [2.7933, 10.8522, 9.5713], [0.0235, 11.4659, 9.5795], [2.7509, 8.2904, 11.1197], [11.0666, 14.0504, 11.1172], [2.7794, 10.9004, 12.8038], [0.0198, 11.4439, 12.7759], [2.7213, 8.23, 14.077], [10.9985, 14.0593, 14.0734], [8.3364, 10.8603, 9.5864], [5.5661, 11.4661, 9.579], [8.2968, 8.2866, 11.1114], [5.5248, 7.668, 11.1113], [8.3177, 10.8937, 12.7757], [5.5445, 11.4369, 12.7914], [8.2243, 8.2481, 14.0537], [5.4661, 7.6475, 14.1326], [8.3427, 17.2383, 9.5763], [5.5685, 5.0859, 9.5937], [8.2986, 14.6736, 11.117], [5.5294, 14.0374, 11.1056], [8.3443, 17.2619, 12.7606], [5.5975, 5.0737, 12.6611], [8.2357, 14.6474, 14.0784], [5.4554, 14.1021, 14.0648], [3.7765, 5.6013, 14.8357]]}}}, {"form": 2, "energy, eV": {"r²SCAN": 0.9, "PBEsol": 0.98, "RPBE": 0.78}, "in r²SCAN": {"parts": [{"part": "Rh adatom", "height over the top": 1.19, "straight beneath": "Rh, 2.7 down", "neighbours": {"Si": "1 at 2.27, 1 at 2.29", "Rh": "1 at 2.65, 1 at 2.74"}}]}}], "hops, with energies likewise": [{"hop": 1, "from form": 1, "to form": 2, "moves": ["Rh goes 1.61 Å"], "saddle, eV": {"r²SCAN": 0.93, "PBEsol": 0.95, "RPBE": 0.82}, "r²SCAN Vineyard prefactor from form 1, THz": 8.2}, {"hop": 2, "from form": 2, "to form": 1, "moves": ["Rh goes 1.93 Å"], "saddle, eV": {"r²SCAN": 1.1, "PBEsol": 1.21, "RPBE": 0.93}, "r²SCAN Vineyard prefactor from form 1, THz": 5.6}, {"hop": 3, "from form": 1, "to form": 1, "moves": ["Rh goes 2.99 Å, from Rh's site to off the sites", "Rh goes 2.83 Å, from off the sites to Rh's site"], "saddle, eV": {"r²SCAN": 2.37, "PBEsol": 2.46, "RPBE": 2.16}, "r²SCAN Vineyard prefactor from form 1, THz": 59.0}], "directions": {"along [100]": {"the hops in one period of r²SCAN's route, each in some orientation and sense": [2, 1, 2, 1], "limiting hop": {"r²SCAN": 2, "PBEsol": 2, "RPBE": 2}, "migration barrier, eV": {"r²SCAN": 1.1, "PBEsol": 1.21, "RPBE": 0.93, "spread": "0.28 eV, or 26% of their mean size"}, "activation energy, with its formation, eV": {"r²SCAN": 1.5, "PBEsol": 1.55, "RPBE": 1.27, "spread": "0.28 eV, or 20% of their mean size"}, "rates": {"r²SCAN unstable mode, i THz": 2.3, "r²SCAN Vineyard prefactor from form 1, in the fixed cell, THz": 5.6, "log10 of the passages over one such saddle each way, per second, over the number of defects in the lowest form": {"100 °C": {"r²SCAN": -2.2, "PBEsol": -3.6, "RPBE": 0.2, "spread": 3.8}, "300 °C": {"r²SCAN": 3.0, "PBEsol": 2.1, "RPBE": 4.6, "spread": 2.5}, "400 °C": {"r²SCAN": 4.5, "PBEsol": 3.7, "RPBE": 5.8, "spread": 2.1}}}, "log10 of the defect's own diffusion coefficient at 300 °C, in cm²/s": {"r²SCAN": -12.1, "PBEsol": -13.0, "RPBE": -10.6}, "log10 of δD, in cm³/s": {"100 °C": {"r²SCAN": -30.4, "PBEsol": -31.1, "RPBE": -27.3, "spread": 3.8}, "300 °C": {"r²SCAN": -23.4, "PBEsol": -23.8, "RPBE": -21.4, "spread": 2.4}, "400 °C": {"r²SCAN": -21.4, "PBEsol": -21.8, "RPBE": -19.7, "spread": 2.1}}, "limiting saddle, in r²SCAN": {"moving atoms": [{"element": "Rh", "off the straight line": 0.27, "neighbours": {"Si": "2 at 2.25", "Rh": "1 at 2.80"}, "Bader charge": -0.74}], "structure": {"elements, in order": "Si16Rh16Si32Rh33", "positions": [[3.7912, 13.1199, 6.5], [1.019, 2.8265, 6.5], [1.7532, 6.0158, 8.0449], [4.5255, 3.552, 8.0449], [3.7912, 6.7414, 6.5], [1.019, 9.2051, 6.5], [1.7532, 12.3944, 8.0449], [4.5255, 9.9306, 8.0449], [9.3357, 6.7414, 6.5], [6.5634, 9.2051, 6.5], [7.2977, 12.3944, 8.0449], [10.0699, 9.9306, 8.0449], [9.3357, 13.1199, 6.5], [6.5634, 15.5836, 6.5], [7.2977, 6.0158, 8.0449], [10.0699, 16.3092, 8.0449], [2.7837, 4.4812, 6.5], [0.0115, 5.0866, 6.5], [2.7607, 1.8973, 8.0449], [11.0774, 7.6705, 8.0449], [2.7837, 10.8598, 6.5], [0.0115, 11.4652, 6.5], [2.7607, 8.2759, 8.0449], [11.0774, 14.0491, 8.0449], [8.3282, 10.8598, 6.5], [5.5559, 11.4652, 6.5], [8.3052, 8.2759, 8.0449], [5.5329, 7.6705, 8.0449], [8.3282, 17.2384, 6.5], [5.5559, 5.0866, 6.5], [8.3052, 14.6545, 8.0449], [5.5329, 14.0491, 8.0449], [3.7973, 13.1047, 9.6066], [1.0243, 2.8314, 9.6068], [1.7222, 6.0418, 11.1229], [4.5398, 3.5316, 11.1252], [3.8042, 13.1375, 12.7503], [1.0314, 2.8255, 12.7106], [1.6964, 6.0396, 14.1872], [4.5341, 3.4863, 14.1922], [3.8003, 6.7411, 9.6035], [1.0227, 9.2198, 9.603], [1.752, 12.3716, 11.1464], [4.5246, 9.9539, 11.1484], [3.7958, 6.7334, 12.697], [1.0432, 9.1959, 12.7397], [1.7324, 12.5743, 14.1266], [4.4791, 9.7698, 14.1322], [9.3426, 6.734, 9.6037], [6.5647, 9.2164, 9.6069], [7.2866, 12.3812, 11.1417], [10.054, 9.9308, 11.1257], [9.3592, 6.7484, 12.7271], [6.5648, 9.1915, 12.7278], [7.2535, 12.5406, 14.1243], [10.0333, 9.8206, 14.1104], [9.335, 13.1125, 9.6068], [6.5759, 15.5899, 9.6003], [7.3065, 6.0082, 11.1336], [10.0728, 16.3318, 11.1452], [9.3411, 13.1244, 12.7118], [6.5802, 15.5982, 12.7236], [7.2731, 6.1416, 14.1196], [10.0541, 16.1677, 14.1349], [2.7945, 4.482, 9.6226], [0.0171, 5.09, 9.5828], [2.7519, 1.8846, 11.1175], [11.0683, 7.6531, 11.1206], [2.8106, 4.4993, 12.6059], [0.0088, 5.0664, 12.7091], [2.6901, 1.9441, 14.0972], [11.0041, 7.7163, 14.0951], [2.7941, 10.8579, 9.5826], [0.0234, 11.4684, 9.5783], [2.7482, 8.3004, 11.1217], [11.0608, 14.0544, 11.1087], [2.7881, 10.8852, 12.794], [0.0263, 11.4444, 12.7804], [2.6895, 8.1989, 14.0942], [11.0171, 14.0437, 14.0652], [8.335, 10.8585, 9.5858], [5.5647, 11.4655, 9.5794], [8.2936, 8.2861, 11.1144], [5.5229, 7.6621, 11.1124], [8.3201, 10.8885, 12.7657], [5.5467, 11.4274, 12.8024], [8.2284, 8.258, 14.0744], [5.4472, 7.6528, 14.0868], [8.3425, 17.2398, 9.579], [5.5696, 5.0859, 9.5805], [8.2966, 14.6733, 11.1136], [5.5274, 14.0345, 11.1106], [8.3473, 17.268, 12.765], [5.5834, 5.0771, 12.689], [8.2455, 14.6406, 14.0699], [5.4678, 14.0969, 14.0701], [3.0874, 4.7307, 15.3805]]}}}, "across [100]": {"the hops in one period of r²SCAN's route, each in some orientation and sense": [3, 2, 1], "limiting hop": {"r²SCAN": 3, "PBEsol": 3, "RPBE": 3}, "migration barrier, eV": {"r²SCAN": 2.37, "PBEsol": 2.46, "RPBE": 2.16, "spread": "0.29 eV, or 12% of their mean size"}, "activation energy, with its formation, eV": {"r²SCAN": 2.76, "PBEsol": 2.8, "RPBE": 2.51, "spread": "0.29 eV, or 11% of their mean size"}, "rates": {"r²SCAN unstable mode, i THz": 2.8, "r²SCAN Vineyard prefactor from form 1, in the fixed cell, THz": 59.0, "log10 of the passages over one such saddle each way, per second, over the number of defects in the lowest form": {"100 °C": {"r²SCAN": -18.2, "PBEsol": -19.4, "RPBE": -15.5, "spread": 3.9}, "300 °C": {"r²SCAN": -7.1, "PBEsol": -7.8, "RPBE": -5.3, "spread": 2.5}, "400 °C": {"r²SCAN": -4.0, "PBEsol": -4.6, "RPBE": -2.4, "spread": 2.2}}}, "log10 of the defect's own diffusion coefficient at 300 °C, in cm²/s": {"r²SCAN": -21.5, "PBEsol": -22.2, "RPBE": -19.7}, "log10 of δD, in cm³/s": {"100 °C": {"r²SCAN": -45.8, "PBEsol": -46.2, "RPBE": -42.3, "spread": 3.9}, "300 °C": {"r²SCAN": -32.7, "PBEsol": -33.0, "RPBE": -30.5, "spread": 2.5}, "400 °C": {"r²SCAN": -29.1, "PBEsol": -29.4, "RPBE": -27.2, "spread": 2.2}}, "limiting saddle, in r²SCAN": {"moving atoms": [{"element": "Rh", "off the straight line": 0.36, "neighbours": {"Si": "1 at 2.15, 1 at 2.28", "Rh": "1 at 2.56, 1 at 2.59"}, "Bader charge": -0.92}, {"element": "Rh", "off the straight line": 0.54, "neighbours": {"Si": "1 at 2.25, 1 at 2.35", "Rh": "1 at 2.56, 1 at 2.84"}, "Bader charge": -0.6}], "structure": {"elements, in order": "Si16Rh16Si32Rh33", "positions": [[3.7912, 13.1199, 6.5], [1.019, 2.8265, 6.5], [1.7532, 6.0158, 8.0449], [4.5255, 3.552, 8.0449], [3.7912, 6.7414, 6.5], [1.019, 9.2051, 6.5], [1.7532, 12.3944, 8.0449], [4.5255, 9.9306, 8.0449], [9.3357, 6.7414, 6.5], [6.5634, 9.2051, 6.5], [7.2977, 12.3944, 8.0449], [10.0699, 9.9306, 8.0449], [9.3357, 13.1199, 6.5], [6.5634, 15.5836, 6.5], [7.2977, 6.0158, 8.0449], [10.0699, 16.3092, 8.0449], [2.7837, 4.4812, 6.5], [0.0115, 5.0866, 6.5], [2.7607, 1.8973, 8.0449], [11.0774, 7.6705, 8.0449], [2.7837, 10.8598, 6.5], [0.0115, 11.4652, 6.5], [2.7607, 8.2759, 8.0449], [11.0774, 14.0491, 8.0449], [8.3282, 10.8598, 6.5], [5.5559, 11.4652, 6.5], [8.3052, 8.2759, 8.0449], [5.5329, 7.6705, 8.0449], [8.3282, 17.2384, 6.5], [5.5559, 5.0866, 6.5], [8.3052, 14.6545, 8.0449], [5.5329, 14.0491, 8.0449], [3.7997, 13.1109, 9.6017], [1.019, 2.8422, 9.6042], [1.7663, 6.0245, 11.1477], [4.5168, 3.5426, 11.1153], [3.8126, 13.1286, 12.7253], [1.0472, 2.8512, 12.7083], [1.7465, 6.1488, 14.1099], [4.4992, 3.4651, 14.1371], [3.7941, 6.7378, 9.611], [1.0295, 9.2082, 9.6105], [1.7353, 12.4116, 11.112], [4.526, 9.9368, 11.1699], [3.9368, 6.8456, 12.8108], [1.0075, 9.1768, 12.7046], [1.7037, 12.5401, 14.098], [4.1891, 10.0072, 14.2716], [9.3405, 6.7302, 9.6008], [6.57, 9.2184, 9.5906], [7.296, 12.3673, 11.1573], [10.0501, 9.9502, 11.1472], [9.344, 6.6983, 12.6986], [6.5438, 9.1711, 12.7001], [7.2286, 12.5012, 14.1836], [10.0783, 9.8225, 14.1432], [9.3348, 13.1076, 9.6085], [6.5705, 15.585, 9.6093], [7.2997, 5.9997, 11.1354], [10.0602, 16.3132, 11.1332], [9.3256, 13.1174, 12.7366], [6.5772, 15.5695, 12.7429], [7.2494, 6.149, 14.1595], [10.0168, 16.1628, 14.128], [2.7932, 4.4844, 9.5966], [0.0207, 5.087, 9.5936], [2.7508, 1.9147, 11.1105], [11.0652, 7.6654, 11.1088], [2.8007, 4.5344, 12.7608], [0.0228, 5.0767, 12.7474], [2.6948, 1.882, 14.0625], [11.0139, 7.6914, 14.0217], [2.7914, 10.8607, 9.5941], [0.0185, 11.4666, 9.583], [2.7628, 8.2834, 11.1402], [11.0666, 14.0313, 11.11], [2.7478, 10.8789, 12.6961], [-0.0047, 11.4172, 12.7675], [2.6581, 8.2854, 14.113], [10.9922, 14.0463, 14.0803], [8.3374, 10.8563, 9.5838], [5.5653, 11.4567, 9.601], [8.2908, 8.281, 11.1161], [5.5315, 7.666, 11.0989], [8.324, 10.8836, 12.8128], [5.5546, 11.464, 12.7691], [8.3039, 8.2657, 14.041], [6.1091, 9.3106, 14.9343], [8.3381, 17.2302, 9.5806], [5.5673, 5.0886, 9.5884], [8.2941, 14.6584, 11.1242], [5.5237, 14.0299, 11.1225], [8.314, 17.2547, 12.7812], [5.5563, 5.0577, 12.6512], [8.2231, 14.618, 14.1085], [5.4524, 14.0894, 14.1044], [5.2281, 6.918, 14.7673]]}}}}, "for reference, copper's adatom on (111), calculated alike": {"migration barrier, eV": {"r²SCAN": 0.05, "PBEsol": 0.05, "RPBE": 0.05}, "activation energy, with its formation, eV": {"r²SCAN": 0.94, "PBEsol": 0.99, "RPBE": 0.75}}, "run_times": ["r²SCAN relaxation of the crystal, and its stresses in each functional, in the DFT code (8 atoms): 112 s on 16 vCPUs (AMD EPYC).", "r²SCAN relaxation of the clean face in the DFT code (24 atoms): 17 s on 16 vCPUs (AMD EPYC).", "r²SCAN relaxation, 4 runs (96 to 97 atoms): 9 to 10 s each on one H100.", "r²SCAN single point, with a search for lower electronic states, in the DFT code, 6 runs (96 to 97 atoms): 25 to 33 s each on one H100.", "PBEsol single point, with a search for lower electronic states, in the DFT code, 6 runs (96 to 97 atoms): 15 to 28 s each on one H100.", "RPBE single point, with a search for lower electronic states, in the DFT code, 6 runs (96 to 97 atoms): 15 to 27 s each on one H100.", "r²SCAN vibrations in the DFT code (96 atoms): 72 s on one H100.", "search for forms and paths on a learned potential (97 atoms): 2,273 s on 16 vCPUs (AMD EPYC).", "r²SCAN single points on proposed structures in the DFT code, 4 runs (97 atoms): 127 to 518 s each on 16 vCPUs (Intel Xeon).", "r²SCAN climbing-image elastic band in the DFT code, 4 runs (97 atoms): 21 to 31 s each on one H100.", "r²SCAN vibrations, for some of the atoms, in the DFT code, 15 runs (97 atoms): 98 to 111 s each on one H100.", "search for forms and paths on a learned potential (97 atoms): 2,582 s on 32 vCPUs (AMD EPYC).", "r²SCAN single points on proposed structures in the DFT code (97 atoms): 23 s on one H100."]}